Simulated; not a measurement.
{"formula": "SrMoO3", "space_group": "C2/m", "property": "effective masses", "method": {"name": "r²SCAN+U without spin–orbit coupling or phonons, as the bare bands' conductivity masses, averaged over each edge's carriers at 300 K", "program": "The DFT code and BoltzTraP2 26.3.1", "known_error": "We have no test on magnets, whose masses depend strongly on the functional and the U."}, "notes": ["A carrier's mass is the harmonic mean over directions.", "The distance to the next band is the least at one k-point, among the states within 0.1 eV of the edge.", "The moments are held in their order, which a real crystal may have lost at 300 K. Another order, even of nearly the same energy, can halve or double a heavy mass.", "These masses can depend strongly on the U, and with the same U two codes differed by a quarter in one of our tests. Real carriers in such a crystal may hop as small polarons, which are left out.", "The remaining notes are on the crystal's structure and ground state.", "The gap in r²SCAN+U may be too narrow, but a U on Mo or W can also open a gap in a crystal that is really a metal.", "r²SCAN+U can choose the wrong magnetic order, or give one to a crystal that really has none.", "With a U, an order of the d orbitals can distort a crystal far more than it really does."], "caution": "The crystal's structure or ground state is in some doubt; see the notes after the results.", "structure": {"cell": {"a": 7.875, "b": 8.085, "c": 5.596, "beta": 133.93}, "sites": [["Sr", "4i", 0.2489, 0, 0.4987], ["Mo", "4e", 0.25, 0.25, 0], ["O", "4g", 0, 0.2219, 0], ["O", "4h", 0, 0.2145, 0.5], ["O", "4i", 0.3063, 0, 0.0577]], "relaxed_in": "r²SCAN+U (U = 2.7 eV on Mo)", "starting_structure": "a calculated one from the Materials Project"}, "values": {"electron_mass_mₑ": 1.1, "electron_masses_by_direction_mₑ": {"along a": 0.41, "normal to the ab plane": 4.7, "along b": 30}, "electron_density_of_states_mass_mₑ": 6.3, "effective_density_of_conduction_states_at_300_K_per_cm3": 4e+20, "distance_to_the_next_conduction_band_of_its_spin_eV": 0.0, "hole_mass_mₑ": 2.3, "hole_masses_by_direction_mₑ": {"along b": 1.4, "at 2° from the normal to the ab plane": 1.8, "at 2° from a": 17}, "hole_density_of_states_mass_mₑ": 3.6, "effective_density_of_valence_states_at_300_K_per_cm3": 1.7e+20, "distance_to_the_next_valence_band_of_its_spin_eV": 0.0}, "ground_state": {"method": "r²SCAN+U", "program": "dft", "energy_above_hull_meV_per_atom": 9, "magnetic_order": "antiferromagnetic"}, "notes_on_the_results": {"notes": ["The magnetic cell is twice as large as the crystal's primitive cell. That folds the bands, so the next band can be the same one, brought from another wavevector.", "The remaining notes are on the crystal's structure and ground state.", "The crystal's relaxation began in space group Imma with 10 atoms in the primitive cell, and didn't keep that symmetry.", "The crystal lies 9 meV per atom above another structure of this formula, one from the Materials Project in space group P-1.", "Against the structure on which the magnetic orders were first compared, the lowest one's relaxation strains the crystal by up to 1.3% and shifts atoms by up to 0.08 Å."]}, "run_times": {"this_property": ["r²SCAN+U single point with band energies, 7 runs (20 atoms, 150 k-points, spin-polarised): from 28 s (bands at 1 k-point) to 1.8 min (bands at 297 k-points) on 16 vCPUs, summing to 8.2 min.", "BoltzTraP2, band interpolation and Boltzmann transport (20 atoms, 12 bands, 741 irreducible k-points): 34 s on 4 vCPUs (Intel Xeon).", "Together these used 2.2 vCPU-hours."]}}